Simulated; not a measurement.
{"formula": "La6IrGe2", "space_group": "P-62m", "property": "Bader charges", "method": {"name": "r²SCAN, with Bader's analysis of the density", "program": "our DFT code", "known_error": "In our tests on over 100 crystals, our DFT code's and VASP's mean charges of an element differed by 0.01 e in the median, and by about 0.3 e at most, in perchlorates, where our DFT code's match a calculation with all the electrons."}, "notes": ["Sites are numbered by element in the order of the structure's list, and are given only where an element's atoms differ by 0.05 e or more.", "A Bader charge is not an oxidation state: in a salt it's usually smaller, and in an alloy it also counts how the atoms share the space.", "Our own script averages the atoms' charges, and gives any maximum of the density on a bond between two like atoms of a non-metal or metalloid to those atoms.", "Electrons between the atoms, as in an electride, count as an atom's unless the density has a maximum there.", "The values leave out spin–orbit coupling."], "values": {"mean_charges_e": {"La": 1.03, "Ir": -2.38, "Ge": -1.91}, "charges_of_unlike_sites_e": {"La1": 1.14, "La2": 0.93}, "mean_basin_volumes_Å3": {"La": 26.1, "Ir": 34.2, "Ge": 34.0}}, "structure": {"cell": {"a": 8.146, "c": 4.506}, "sites": [["La", "3f", 0.4304, 0, 0], ["La", "3g", 0.7599, 0, 0.5], ["Ir", "1a", 0, 0, 0], ["Ge", "2d", "1/3", "2/3", 0.5]], "relaxed_in": "r²SCAN", "starting_structure": "a calculated one from the Open Quantum Materials Database"}, "ground_state": {"method": "r²SCAN", "program": "our DFT code", "energy_above_hull_meV_per_atom": 66, "magnetic_order": "none"}, "run_times": {"this_property": ["Our DFT code, r²SCAN single point with Bader charges (9 atoms, 396 k-points): 39 s on 4 vCPUs (AMD EPYC)."]}}